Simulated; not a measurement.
{"formula": "HfTiO4", "space_group": "P1", "property": "vacancy", "of": {"defect": "Ti vacancy", "site": ["Ti", "1a", 0.0044, 0.3795, 0.2435], "charge": 0}, "method": {"name": "r²SCAN supercell, relaxed in a fixed cell", "program": "dft", "known_error": "In 25 pure metals the vacancy's energy was 0.3 eV from the measured one on average and up to 1.1 eV off, and five vacancies other than O's in compounds with a gap were 0.2 to 1.1 eV too low; no alloy or metallic compound was checked, and of magnetic compounds only two oxides, whose O vacancies were 0.3 and 0.9 eV too high."}, "notes": ["Those differ slightly, which adds to the error of any difference between the runs, and can by itself fail a check.", "It is in a supercell of 96 atoms that repeats every 11.0 Å.", "In the compound the chemical potential of Ti is at most its element's, and wherever it is lower, the vacancy costs less by as much.", "Only the neutral defect was calculated, though in a crystal with a gap a charged one may cost less.", "An element's sites are numbered in the order in which the structure lists them.", "The values leave out spin–orbit coupling.", "The remaining notes are on the crystal's structure and ground state.", "In a wide-gap oxide of Ti, V, Nb, Ta, Mo or W, the gap in r²SCAN is typically 0 to 15% below the measured edge of absorption, by our tests."], "caution": "Some of these results are doubtful; see the notes after them.", "values": {"formation_energy_with_its_atom_put_in_its_element_eV": 13.9, "the_same_with_no_atom_moved_eV": 17.53, "element_as": "ω-Ti (space group P6/mmm, lower in r²SCAN than its usual form)", "change_of_net_moment_muB": 2.0}, "structure": {"cell": {"a": 4.753, "b": 5.609, "c": 10.083, "alpha": 90.34, "beta": 91.18, "gamma": 90.11}, "sites": [["Hf", "1a", 0, 0, 0], ["Hf", "1a", 0.004, 0.0089, 0.4955], ["Hf", "1a", 0.0099, 0.3785, 0.7545], ["Hf", "1a", 0.5113, 0.5134, 0.4921], ["Ti", "1a", 0.0044, 0.3795, 0.2435], ["Ti", "1a", 0.5012, 0.8626, 0.7501], ["Ti", "1a", 0.5002, 0.8772, 0.2459], ["Ti", "1a", 0.5044, 0.515, 1.0023], ["O", "1a", 0.2124, 0.3056, 0.4047], ["O", "1a", 0.2282, 0.075, 0.1707], ["O", "1a", 0.2414, 0.2994, 0.9241], ["O", "1a", 0.2514, 0.0775, 0.6676], ["O", "1a", 0.2629, 0.5744, 0.1598], ["O", "1a", 0.2825, 0.5877, 0.659], ["O", "1a", 0.2755, 0.7895, 0.9046], ["O", "1a", 0.297, 0.8061, 0.4044], ["O", "1a", 0.7012, 0.8023, 0.0878], ["O", "1a", 0.7207, 0.5807, 0.8464], ["O", "1a", 0.7338, 0.7962, 0.5942], ["O", "1a", 0.7528, 0.5846, 0.327], ["O", "1a", 0.7567, 0.082, 0.3271], ["O", "1a", 0.77, 0.0725, 0.8292], ["O", "1a", 0.7727, 0.3116, 0.0832], ["O", "1a", 0.7896, 0.2965, 0.5833]], "relaxed_in": "r²SCAN", "starting_structure": "a calculated one from the Materials Project"}, "ground_state": {"method": "r²SCAN", "program": "dft", "energy_above_hull_meV_per_atom": 29, "magnetic_order": "none"}, "notes_on_the_results": {"notes": ["Of the sites that DFT relaxed, the cheapest is Ti1.", "Relaxing moves the nearest atoms: 6 O by between 1.09 Å inwards and 0.53 Å outwards. That counts only the distance from the site, and the whole move is up to 1.50 Å. The distances that shorten by 0.4 Å or more, to under 3.6 Å, are 1 O–O from 2.85 to 1.21 Å, 1 Hf–O from 3.14 to 2.24 Å, 1 Hf–O from 3.79 to 3.21 Å, 1 O–Ti from 3.92 to 3.22 Å, 1 O–Ti from 4.11 to 3.47 Å, 2 O–O from 3.01 to 2.59 Å and 2 more, which may include new bonds.", "The crystal's gap in r²SCAN is 3.40 eV, and the vacancy leaves 2.0 empty states in it, about 1.8 eV above the valence band. Its filled levels lie up to about 0.1 eV above the valence band.", "Many real oxides, nitrides and halides trap a hole on one or two anions beside a cation's vacancy, and a functional without exact exchange tends to spread it. So such a vacancy's empty levels may lie much deeper in the gap, and nothing here shows that it is a shallow acceptor.", "One Hf lies 6.9 Å away, about as far as the supercell reaches, yet its bond to one O, which is 5.9 Å from the defect, goes from 2.23 to 2.13 Å. So the distortion may be that of the defect and its copies together, and a lone one's may differ. A learned potential (PET-OMat) gave DFT its first guesses. It also pushed the atoms around this vacancy to look for other minima, and the lowest that it reached in that way led DFT to a higher form. 30 further starting structures for DFT, on three of the sites, had a new bond or two between the vacancy's anions, or one anion moved into the empty site. Those gave no clearly lower form. Each guess in which two O had paired was also relaxed with spin on them from its first step. That gave the lowest form. Such a search can miss a still lower form. Also relaxed: Ti1 from a pushed guess, 0.41 eV higher (its largest move is O's 1.92 Å, its shortest new contact is O–O at 1.42 Å and its highest filled level lies about 1.0 eV above the valence band); Ti4 from a starting structure with spin from the first step on a guess's pair of O, 0.54 eV higher (its largest move is O's 1.69 Å and its shortest new contact is O–O at 1.22 Å); Ti4 from a pushed guess, 0.63 eV higher (its largest move is O's 1.77 Å, its shortest new contact is O–O at 1.43 Å and its highest filled level lies about 0.8 eV above the valence band); Ti2 from a starting structure with spin from the first step on a guess's pair of O, 0.82 eV higher; Ti3 from a pushed guess, 0.85 eV higher; Ti4 from a starting structure with bonded anions, 0.96 eV higher; Ti1 from a starting structure with an anion in the empty site, 0.97 eV higher; Ti1 from a starting structure with bonded anions, 1.01 eV higher; Ti2 from a pushed guess, 1.04 eV higher; Ti1 from a starting structure with an anion in the empty site, 1.06 eV higher; Ti1 from a starting structure with an anion in the empty site, 1.12 eV higher; Ti3 from a starting structure with bonded anions, 1.13 eV higher; and 23 more. Part of that comparison is only on the relaxation's coarser k-points."]}, "run_times": {"this_property": ["The learned potential PET-OMat, relaxations of a supercell with a vacancy (95 atoms, 4 defect positions): 3.6 min on 16 vCPUs (AMD EPYC).", "r²SCAN relaxation in a fixed cell, 45 runs (95 atoms, 8 k-points): from 79 s (12 steps) to 6.6 min (18 steps) on 16 vCPUs, summing to 2.0 h.", "r²SCAN single point, 86 runs: from 12 s (24 atoms, 108 k-points) to 2.3 min (95 atoms, 8 k-points, spin-polarised) on 16 vCPUs, summing to 98 min.", "r²SCAN single point (24 atoms, 32 k-points): 23 s on 4 vCPUs (AMD EPYC).", "r²SCAN single point, 3 runs (95 atoms, 8 k-points, spin-polarised): 5.0 to 8.0 min each on 16 vCPUs (AMD EPYC), summing to 18 min.", "r²SCAN single point (95 atoms, 8 k-points, spin-polarised): 31 min on 32 vCPUs (Intel Xeon).", "r²SCAN relaxation in a fixed cell, 6 runs (8 k-points): from 50 s (96 atoms, 6 steps) to 8.5 min (95 atoms, spin-polarised, 10 steps) on 16 vCPUs (Intel Xeon), summing to 30 min.", "r²SCAN single point, 4 runs (95 atoms, 8 k-points, spin-polarised): 5.7 to 15 min each on 4 vCPUs (Intel Xeon), summing to 39 min.", "r²SCAN single point (95 atoms, 3×3×3 k-mesh, spin-polarised): 4.8 min on 16 vCPUs (Intel Xeon).", "r²SCAN single point, with its SCF unconverged (95 atoms, 8 k-points, spin-polarised): 26 min on 16 vCPUs (Intel Xeon).", "Together these used 99 vCPU-hours.", "Its runs, timed or not, include those on the perfect crystal, but not any shared ones behind its element's energy."]}}